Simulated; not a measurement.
{"material": "Al on ZnSe(110)", "family": "semiconductors under one contact", "design": {"semiconductor": "ZnSe", "face": "(110)", "contact": "Al"}, "name": "Al on ZnSe(110)", "semiconductor": "ZnSe", "semiconductor_face": "(110)", "contact": "Al", "contact_structure": "fcc", "contact_space_group": "Fm-3m", "spin": "none, so any magnetic order is left out", "terminating_element": null, "segregated_element": null, "method": "Periodic cells of alternating semiconductor and contact, each with two interfaces and its own orientation of the contact, which takes the strain. The learned potential PET-MAD chose each cell's endings and arrangement. Our DFT code then relaxed all but the semiconductor's middle in r²SCAN (PAW, 480 eV). A barrier joins r²SCAN's Fermi level to the bulk's HSE06 band edges through the electrostatic potential in that middle, with spin–orbit coupling in the valence edge. It and the interface energy are means of the cell's two interfaces. The interface energy is against the bulk semiconductor and the strained contact, whose strain energy is the learned potential's, at the chemical potentials given, and against the pure element for any added atoms. A relaxation has settled once its forces are under 0.12 eV/Å and the next step promises under 0.03 eV, or once they are under 0.35 eV/Å and two steps have gained under 0.03 eV.", "check_against_measurements": {"summary": "The calculated electron barriers were compared with 84 published values, for cleanly laid metals and a few silicides on 16 semiconductors, and their difference between two semiconductors under one contact was 0.42 eV off (root mean square), or 0.38 eV without two partly finished cases. Diamond, SiC, GaN and ZnO were then set aside, as their barriers had been 0.6 to 1.2 eV off in separate checks of changing the contact, and on the other eleven it was 0.30 eV off, against 0.58 eV for predicting none, with barriers that were 0.16 eV too low on average, and nearly 0.4 eV on ZnS, ZnTe and CdTe. The difference between two contacts on one III–V crystal was worse than predicting none, and so was that between two nitrides or other such compounds on Si or Ge. On Ge, counting a later comparison, six of the seven contacts that were calculated under 0.35 eV measure 0.49 to 0.60. The ordered alloys, InAs, GaSb, AlSb, AlP, BP, BAs, BeTe, CdSe, the polar faces of CdS, compound contacts on any of these but Si and Ge, hole barriers, interface energies and the effect of changing the face are unchecked.", "properties": {"electron barrier": {"bar": "missed, with an error in a change of 0.42 eV, against a bar of 0.40 and 1.50 for predicting no change, once two partly finished cases are counted", "least_change_taken_as_resolved": "0.45 eV"}}, "failed": {"a barrier's change between two contacts on one III–V crystal": "an error in a change of 0.22 eV, against a bar of 0.40 and 0.17 for predicting no change", "a barrier's change between two nitrides or other such compounds on Si or Ge": "an error in a change of 0.36 eV, against a bar of 0.40 and 0.26 for predicting no change"}}, "notes": ["every interface is clean and at 0 K; the search lets the outer 3 to 4 Å of each crystal mix, which for a reactive metal can take up most or all of the contact, as that may be only 11 Å thick", "the search is short and can miss the lowest arrangement, and the barriers have no image lowering or band bending", "the k-mesh is shifted to leave out the zone's centre, so states at a band's very edge aren't sampled; a negative barrier means that the Fermi level lies in the band, and its size is rough", "VASP supplied the band edges' small steps from the k-mesh to the true extrema, and the spin–orbit shift"], "caution": "Some of these results are doubtful; see the notes after them.", "electron_barrier_eV": 0.43, "hole_barrier_eV": 1.86, "hse06_band_gap_eV": 2.29, "interface_energy_J_per_m2": 0.36, "values_are": "means over the cells", "cells_without_a_result": 0, "barrier_standard_error_eV": 0.19, "barrier_standard_error_is": "from these cells' scatter", "chemical_potentials_against_the_elements_eV": {"Zn": -0.85, "Se": -0.85, "Al": 0.0}, "cells": [{"contact_face": "(110)", "contact_strains_percent": [0.4, 0.4], "area_angstrom2": 45.4, "formula": "Al33Se31Zn25", "electron_barrier_eV": 0.12, "hole_barrier_eV": 2.17, "interface_energy_J_per_m2": 0.27, "k_mesh": [4, 4, 1], "largest_force_eV_per_angstrom": 0.112, "relaxation_settled": true, "thickest_mixed_layer_angstrom": 1.9, "contact_atoms": 33, "contact_atoms_over_3.6_angstrom_from_the_semiconductors": 22, "structure_from_the_learned_potential": {"lattice_angstrom": [[4.007, 5.667, 0.0], [-4.007, 5.667, 0.0], [-3.301, 0.442, 42.33]], "species": ["Al", "Al", "Al", "Al", "Al", "Al", "Al", "Al", "Al", "Se", "Se", "Se", "Zn", "Al", "Se", "Se", "Se", "Zn", "Zn", "Zn", "Zn", "Se", "Se", "Se", "Se", "Zn", "Zn", "Se", "Se", "Zn", "Zn", "Se", "Se", "Zn", "Zn", "Se", "Se", "Zn", "Zn", "Se", "Se", "Zn", "Zn", "Se", "Se", "Zn", "Zn", "Se", "Se", "Zn", "Zn", "Se", "Se", "Zn", "Zn", "Zn", "Zn", "Se", "Se", "Se", "Se", "Zn", "Zn", "Al", "Se", "Se", "Al", "Se", "Al", "Al", "Al", "Al", "Al", "Al", "Al", "Al", "Al", "Al", "Al", "Al", "Al", "Al", "Al", "Al", "Al", "Al", "Al", "Al", "Al"], "cartesian_positions_angstrom": [[-0.678, 3.137, -17.643], [-0.645, 6.089, -17.591], [3.247, 6.024, -17.507], [-0.738, 8.88, -17.524], [-2.656, 4.645, -16.42], [1.158, 4.522, -16.247], [1.351, 7.613, -16.207], [-2.654, 7.405, -16.198], [0.158, 5.598, -14.082], [2.075, 7.045, -13.912], [-1.971, 6.846, -13.783], [-0.078, 9.971, -12.139], [1.85, 8.523, -12.021], [-1.89, 8.456, -11.992], [0.054, 4.16, -12.014], [2.009, 7.103, -10.025], [-2.016, 7.044, -10.018], [-0.066, 11.258, -10.069], [0.051, 5.665, -9.996], [1.992, 8.488, -7.993], [-1.994, 8.508, -7.98], [-0.005, 4.238, -8.031], [0.001, 9.918, -8.029], [-2.004, 7.084, -6.011], [2.004, 7.084, -6.011], [0.0, 0.0, -6.011], [0.0, 5.667, -6.011], [0.0, 9.918, -4.007], [0.0, 4.25, -4.007], [-2.004, 8.501, -4.007], [-2.004, 2.834, -4.007], [-2.004, 7.084, -2.004], [2.004, 7.084, -2.004], [0.0, 0.0, -2.004], [0.0, 5.667, -2.004], [0.0, 9.918, 0.0], [0.0, 4.25, 0.0], [-2.004, 8.501, 0.0], [-2.004, 2.834, 0.0], [-2.004, 7.084, 2.004], [2.004, 7.084, 2.004], [0.0, 0.0, 2.004], [0.0, 5.667, 2.004], [0.0, 9.918, 4.007], [0.0, 4.25, 4.007], [2.004, 2.834, 4.007], [-2.004, 2.834, 4.007], [-2.004, 7.084, 6.011], [2.004, 7.084, 6.011], [0.0, 0.0, 6.011], [0.0, 5.667, 6.011], [0.0, 4.245, 8.022], [0.0, 9.907, 8.039], [2.008, 8.497, 7.989], [-2.005, 8.497, 7.989], [0.002, 5.692, 9.969], [0.002, 11.322, 10.019], [2.016, 7.08, 10.023], [-2.015, 7.082, 10.023], [0.0, 4.262, 12.004], [0.001, 9.868, 12.068], [-2.024, 8.433, 12.047], [2.027, 8.431, 12.046], [-0.003, 5.749, 13.939], [-2.059, 7.042, 14.072], [2.055, 7.042, 14.075], [-0.002, 11.12, 14.203], [-0.012, 4.362, 15.828], [-0.005, 9.663, 16.427], [1.772, 5.065, 17.54], [-1.793, 5.068, 17.554], [1.81, 7.872, 17.646], [-1.831, 7.872, 17.651], [-0.012, 0.73, 18.74], [-0.011, 3.521, 19.036], [-0.01, 6.448, 19.139], [-0.006, 9.322, 19.165], [2.025, 5.063, 20.42], [2.002, 7.865, 20.456], [-2.04, 5.062, 20.444], [-2.026, 7.869, 20.454], [-0.017, 6.47, 21.914], [-0.001, 9.304, 21.911], [-0.004, 0.794, 21.868], [-0.012, 3.656, 21.827], [-2.031, 7.899, 23.235], [1.981, 5.056, 23.231], [2.022, 7.886, 23.241], [-1.994, 5.061, 23.288]]}, "structure_relaxed_in_r2scan": {"lattice_angstrom": [[4.007, 5.667, 0.0], [-4.007, 5.667, 0.0], [-3.298, 0.413, 42.135]], "species": ["Al", "Al", "Al", "Al", "Al", "Al", "Al", "Al", "Al", "Se", "Se", "Se", "Zn", "Al", "Se", "Se", "Se", "Zn", "Zn", "Zn", "Zn", "Se", "Se", "Se", "Se", "Zn", "Zn", "Se", "Se", "Zn", "Zn", "Se", "Se", "Zn", "Zn", "Se", "Se", "Zn", "Zn", "Se", "Se", "Zn", "Zn", "Se", "Se", "Zn", "Zn", "Se", "Se", "Zn", "Zn", "Se", "Se", "Zn", "Zn", "Zn", "Zn", "Se", "Se", "Se", "Se", "Zn", "Zn", "Al", "Se", "Se", "Al", "Se", "Al", "Al", "Al", "Al", "Al", "Al", "Al", "Al", "Al", "Al", "Al", "Al", "Al", "Al", "Al", "Al", "Al", "Al", "Al", "Al", "Al"], "cartesian_positions_angstrom": [[-0.741, 3.148, -17.652], [-0.718, 6.044, -17.631], [3.23, 6.045, -17.596], [-0.753, 8.842, -17.612], [-2.724, 4.613, -16.438], [1.107, 4.485, -16.262], [1.342, 7.548, -16.215], [-2.701, 7.375, -16.216], [0.189, 5.634, -14.098], [2.122, 7.043, -13.888], [-1.927, 6.857, -13.769], [-0.049, 9.975, -12.108], [1.877, 8.52, -12.038], [-1.872, 8.464, -12.015], [0.079, 4.179, -12.004], [2.022, 7.109, -10.0], [-1.999, 7.061, -10.01], [-0.05, 11.267, -10.079], [0.065, 5.662, -10.021], [2.001, 8.498, -8.011], [-1.991, 8.511, -8.006], [0.003, 4.251, -8.008], [0.006, 9.928, -8.008], [-2.004, 7.084, -6.011], [2.004, 7.084, -6.011], [0.0, 0.0, -6.011], [0.0, 5.667, -6.011], [0.0, 9.918, -4.007], [0.0, 4.25, -4.007], [-2.004, 8.501, -4.007], [-2.004, 2.834, -4.007], [-2.004, 7.084, -2.004], [2.004, 7.084, -2.004], [0.0, 0.0, -2.004], [0.0, 5.667, -2.004], [0.0, 9.918, 0.0], [0.0, 4.25, 0.0], [-2.004, 8.501, 0.0], [-2.004, 2.834, 0.0], [-2.004, 7.084, 2.004], [2.004, 7.084, 2.004], [0.0, 0.0, 2.004], [0.0, 5.667, 2.004], [0.0, 9.918, 4.007], [0.0, 4.25, 4.007], [2.004, 2.834, 4.007], [-2.004, 2.834, 4.007], [-2.004, 7.084, 6.011], [2.004, 7.084, 6.011], [0.0, 0.0, 6.011], [0.0, 5.667, 6.011], [0.002, 4.256, 8.007], [0.001, 9.92, 8.021], [2.006, 8.502, 8.013], [-2.003, 8.502, 8.014], [0.003, 5.691, 9.996], [0.003, 11.32, 10.049], [2.018, 7.091, 10.006], [-2.012, 7.091, 10.008], [0.005, 4.276, 12.004], [0.005, 9.884, 12.059], [-2.019, 8.442, 12.068], [2.028, 8.441, 12.066], [0.01, 5.762, 13.976], [-2.043, 7.046, 14.05], [2.064, 7.042, 14.044], [0.011, 11.118, 14.257], [-0.002, 4.353, 15.829], [0.009, 9.688, 16.523], [1.753, 5.094, 17.565], [-1.751, 5.09, 17.59], [1.843, 7.894, 17.743], [-1.828, 7.891, 17.753], [-0.0, 0.754, 18.992], [-0.014, 3.549, 19.079], [-0.001, 6.478, 19.186], [0.001, 9.323, 19.245], [1.985, 5.039, 20.415], [1.985, 7.865, 20.477], [-2.012, 5.054, 20.445], [-2.018, 7.864, 20.478], [-0.035, 6.453, 21.842], [-0.013, 9.274, 21.862], [-0.017, 0.786, 21.799], [-0.026, 3.626, 21.769], [-2.05, 7.869, 23.141], [1.978, 5.029, 23.077], [1.979, 7.857, 23.144], [-2.034, 5.024, 23.154]]}}, {"contact_face": "(110)", "contact_strains_percent": [0.4, 0.4], "area_angstrom2": 68.1, "formula": "Al52Se41Zn33", "electron_barrier_eV": 0.39, "hole_barrier_eV": 1.9, "interface_energy_J_per_m2": 0.37, "rough_electron_barriers_at_the_semiconductors_upper_and_lower_faces_from_the_field_in_its_middle_eV": [0.81, -0.02], "k_mesh": [4, 4, 1], "largest_force_eV_per_angstrom": 0.105, "relaxation_settled": true, "thickest_mixed_layer_angstrom": 1.7, "contact_atoms": 52, "contact_atoms_over_3.6_angstrom_from_the_semiconductors": 37, "structure_from_the_learned_potential": {"lattice_angstrom": [[4.007, 5.667, 0.0], [-8.015, 5.667, 0.0], [1.749, 0.428, 39.363]], "species": ["Al", "Al", "Al", "Al", "Al", "Al", "Al", "Al", "Al", "Al", "Al", "Al", "Al", "Al", "Al", "Al", "Se", "Al", "Al", "Se", "Se", "Se", "Al", "Se", "Se", "Zn", "Zn", "Se", "Zn", "Zn", "Zn", "Zn", "Se", "Se", "Se", "Se", "Se", "Se", "Zn", "Zn", "Zn", "Se", "Se", "Se", "Zn", "Zn", "Zn", "Se", "Se", "Se", "Zn", "Zn", "Zn", "Se", "Se", "Se", "Zn", "Zn", "Zn", "Se", "Se", "Se", "Zn", "Zn", "Zn", "Se", "Se", "Se", "Zn", "Zn", "Zn", "Se", "Se", "Se", "Zn", "Zn", "Zn", "Se", "Se", "Se", "Zn", "Zn", "Zn", "Zn", "Se", "Zn", "Se", "Zn", "Se", "Al", "Al", "Se", "Se", "Se", "Se", "Al", "Al", "Al", "Al", "Al", "Al", "Al", "Al", "Al", "Al", "Al", "Al", "Al", "Al", "Al", "Al", "Al", "Al", "Al", "Al", "Al", "Al", "Al", "Al", "Al", "Al", "Al", "Al", "Al", "Al", "Al"], "cartesian_positions_angstrom": [[-1.345, 4.172, -17.43], [-2.674, 7.871, -17.351], [-5.314, 6.897, -17.324], [-3.981, 3.215, -17.313], [1.365, 5.064, -17.235], [-0.002, 0.338, -17.231], [-0.604, 6.585, -16.033], [-1.986, 1.897, -15.939], [0.724, 2.682, -15.873], [-4.64, 9.275, -15.856], [-5.927, 4.528, -15.855], [-3.314, 5.396, -15.777], [-0.991, 4.369, -14.717], [-2.645, 7.728, -14.605], [-5.394, 6.965, -14.458], [-3.884, 11.435, -14.347], [1.907, 6.702, -13.571], [-5.899, 8.319, -12.284], [-2.006, 8.428, -12.212], [-3.97, 4.18, -12.1], [-0.049, 4.094, -12.088], [-3.962, 9.967, -11.995], [-2.04, 2.706, -11.902], [-2.011, 7.076, -10.111], [-5.974, 7.116, -10.074], [-4.014, 5.598, -10.081], [-0.043, 5.585, -10.064], [1.973, 7.024, -9.91], [-3.964, 11.342, -9.97], [-1.991, 8.479, -8.004], [-5.999, 8.5, -7.988], [-2.024, 2.865, -7.934], [-4.021, 4.261, -8.044], [-0.004, 4.238, -8.044], [-3.988, 9.904, -8.021], [-2.004, 7.084, -6.011], [-6.011, 7.084, -6.011], [-2.004, 1.417, -6.011], [-4.007, 5.667, -6.011], [-8.014, 5.667, -6.011], [0.0, 5.667, -6.011], [-4.007, 4.25, -4.007], [-4.007, 9.918, -4.007], [0.0, 4.25, -4.007], [-2.004, 8.501, -4.007], [-6.011, 8.501, -4.007], [-2.004, 2.834, -4.007], [-2.004, 7.084, -2.004], [-6.011, 7.084, -2.004], [-2.004, 1.417, -2.004], [-4.007, 5.667, -2.004], [-8.014, 5.667, -2.004], [0.0, 5.667, -2.004], [-4.007, 4.25, 0.0], [-4.007, 9.918, 0.0], [0.0, 4.25, 0.0], [-2.004, 8.501, 0.0], [-6.011, 8.501, 0.0], [-2.004, 2.834, 0.0], [-2.004, 7.084, 2.004], [-6.011, 7.084, 2.004], [-2.004, 1.417, 2.004], [-4.007, 5.667, 2.004], [-8.014, 5.667, 2.004], [0.0, 5.667, 2.004], [-4.007, 4.25, 4.007], [-4.007, 9.918, 4.007], [0.0, 4.25, 4.007], [-2.004, 8.501, 4.007], [-6.011, 8.501, 4.007], [-2.004, 2.834, 4.007], [-2.004, 7.084, 6.011], [-6.011, 7.084, 6.011], [-2.004, 1.417, 6.011], [-4.007, 5.667, 6.011], [-8.014, 5.667, 6.011], [0.0, 5.667, 6.011], [0.022, 4.227, 8.028], [-4.004, 4.264, 8.036], [-4.036, 9.931, 8.049], [-2.027, 8.567, 7.938], [-1.998, 2.867, 7.946], [-5.992, 8.392, 8.095], [-4.136, 5.766, 9.961], [2.003, 7.004, 9.9], [-0.054, 5.621, 10.023], [-2.011, 7.086, 9.944], [-3.798, 11.348, 10.048], [-5.996, 7.223, 10.212], [-2.043, 2.815, 11.768], [-2.013, 8.42, 11.966], [-4.007, 4.215, 12.02], [-0.109, 4.161, 12.035], [-3.873, 9.866, 12.072], [2.241, 6.818, 13.468], [-2.057, 7.185, 14.196], [-1.004, 4.768, 14.274], [-3.282, 9.728, 14.521], [-3.803, 5.083, 14.688], [-5.7, 8.687, 15.166], [-0.171, 2.098, 15.14], [0.472, 6.826, 15.164], [-6.107, 6.047, 15.95], [-1.069, 8.709, 16.185], [-3.641, 7.414, 16.347], [3.138, 5.392, 16.429], [-2.268, 3.596, 16.398], [0.464, 4.5, 16.494], [-0.247, 2.115, 17.838], [-4.244, 5.096, 17.776], [1.092, 6.934, 17.762], [-5.607, 8.724, 17.889], [-2.925, 9.777, 17.831], [-1.572, 6.011, 17.716], [3.08, 5.462, 19.25], [-0.899, 8.344, 19.156], [0.422, 4.563, 19.213], [-6.245, 6.423, 19.26], [-3.57, 7.394, 19.213], [-2.246, 3.63, 19.186], [-5.567, 8.788, 20.715], [-1.583, 5.983, 20.602], [-0.235, 2.194, 20.6], [-2.912, 9.747, 20.665], [-4.25, 5.0, 20.634], [1.104, 6.945, 20.582]]}, "structure_relaxed_in_r2scan": {"lattice_angstrom": [[4.007, 5.667, 0.0], [-8.015, 5.667, 0.0], [1.805, 0.426, 39.316]], "species": ["Al", "Al", "Al", "Al", "Al", "Al", "Al", "Al", "Al", "Al", "Al", "Al", "Al", "Al", "Al", "Al", "Se", "Al", "Al", "Se", "Se", "Se", "Al", "Se", "Se", "Zn", "Zn", "Se", "Zn", "Zn", "Zn", "Zn", "Se", "Se", "Se", "Se", "Se", "Se", "Zn", "Zn", "Zn", "Se", "Se", "Se", "Zn", "Zn", "Zn", "Se", "Se", "Se", "Zn", "Zn", "Zn", "Se", "Se", "Se", "Zn", "Zn", "Zn", "Se", "Se", "Se", "Zn", "Zn", "Zn", "Se", "Se", "Se", "Zn", "Zn", "Zn", "Se", "Se", "Se", "Zn", "Zn", "Zn", "Se", "Se", "Se", "Zn", "Zn", "Zn", "Zn", "Se", "Zn", "Se", "Zn", "Se", "Al", "Al", "Se", "Se", "Se", "Se", "Al", "Al", "Al", "Al", "Al", "Al", "Al", "Al", "Al", "Al", "Al", "Al", "Al", "Al", "Al", "Al", "Al", "Al", "Al", "Al", "Al", "Al", "Al", "Al", "Al", "Al", "Al", "Al", "Al", "Al", "Al"], "cartesian_positions_angstrom": [[-1.362, 4.16, -17.463], [-2.715, 7.89, -17.351], [-5.36, 6.919, -17.32], [-4.015, 3.206, -17.354], [1.34, 5.07, -17.209], [-0.046, 0.358, -17.251], [-0.632, 6.603, -16.076], [-2.018, 1.937, -15.909], [0.722, 2.662, -15.875], [-4.65, 9.296, -15.87], [-5.982, 4.537, -15.885], [-3.366, 5.436, -15.867], [-1.082, 4.369, -14.805], [-2.659, 7.67, -14.582], [-5.379, 6.96, -14.453], [-3.866, 11.573, -14.43], [1.913, 6.672, -13.561], [-5.856, 8.339, -12.29], [-1.984, 8.434, -12.214], [-3.942, 4.153, -12.064], [0.011, 4.074, -12.034], [-3.932, 9.961, -11.972], [-1.993, 2.71, -11.924], [-1.991, 7.069, -10.101], [-5.95, 7.109, -10.07], [-3.995, 5.587, -10.086], [-0.024, 5.567, -10.07], [1.994, 7.027, -9.911], [-3.946, 11.33, -9.986], [-1.987, 8.473, -8.04], [-5.988, 8.495, -8.024], [-2.013, 2.864, -7.963], [-4.012, 4.26, -8.017], [0.008, 4.239, -8.006], [-3.981, 9.909, -7.996], [-2.004, 7.084, -6.011], [-6.011, 7.084, -6.011], [-2.004, 1.417, -6.011], [-4.007, 5.667, -6.011], [-8.014, 5.667, -6.011], [0.0, 5.667, -6.011], [-4.007, 4.25, -4.007], [-4.007, 9.918, -4.007], [0.0, 4.25, -4.007], [-2.004, 8.501, -4.007], [-6.011, 8.501, -4.007], [-2.004, 2.834, -4.007], [-2.004, 7.084, -2.004], [-6.011, 7.084, -2.004], [-2.004, 1.417, -2.004], [-4.007, 5.667, -2.004], [-8.014, 5.667, -2.004], [0.0, 5.667, -2.004], [-4.007, 4.25, 0.0], [-4.007, 9.918, 0.0], [0.0, 4.25, 0.0], [-2.004, 8.501, 0.0], [-6.011, 8.501, 0.0], [-2.004, 2.834, 0.0], [-2.004, 7.084, 2.004], [-6.011, 7.084, 2.004], [-2.004, 1.417, 2.004], [-4.007, 5.667, 2.004], [-8.014, 5.667, 2.004], [0.0, 5.667, 2.004], [-4.007, 4.25, 4.007], [-4.007, 9.918, 4.007], [0.0, 4.25, 4.007], [-2.004, 8.501, 4.007], [-6.011, 8.501, 4.007], [-2.004, 2.834, 4.007], [-2.004, 7.084, 6.011], [-6.011, 7.084, 6.011], [-2.004, 1.417, 6.011], [-4.007, 5.667, 6.011], [-8.014, 5.667, 6.011], [0.0, 5.667, 6.011], [0.015, 4.232, 8.007], [-4.01, 4.263, 8.001], [-4.032, 9.943, 8.041], [-2.033, 8.565, 7.971], [-2.003, 2.868, 7.968], [-5.992, 8.408, 8.116], [-4.147, 5.735, 9.978], [1.999, 6.992, 9.877], [-0.071, 5.611, 10.043], [-2.032, 7.076, 9.94], [-3.8, 11.333, 10.112], [-5.995, 7.22, 10.195], [-2.073, 2.81, 11.752], [-2.028, 8.405, 11.986], [-4.038, 4.189, 11.958], [-0.126, 4.134, 12.012], [-3.88, 9.862, 12.108], [2.203, 6.782, 13.408], [-2.076, 7.175, 14.231], [-1.027, 4.749, 14.276], [-3.193, 9.784, 14.631], [-3.84, 5.134, 14.841], [-5.702, 8.714, 15.136], [-0.244, 2.12, 15.099], [0.496, 6.818, 15.135], [-6.204, 6.221, 16.172], [-1.031, 8.632, 16.272], [-3.637, 7.462, 16.385], [3.117, 5.416, 16.46], [-2.256, 3.558, 16.402], [0.476, 4.508, 16.483], [-0.221, 2.127, 17.816], [-4.206, 5.07, 17.779], [1.103, 6.924, 17.732], [-5.613, 8.743, 17.874], [-2.929, 9.762, 17.835], [-1.55, 6.02, 17.652], [3.096, 5.48, 19.257], [-0.909, 8.355, 19.133], [0.431, 4.569, 19.162], [-6.241, 6.428, 19.19], [-3.548, 7.403, 19.2], [-2.236, 3.62, 19.165], [-5.55, 8.796, 20.672], [-1.562, 5.983, 20.549], [-0.224, 2.19, 20.6], [-2.886, 9.765, 20.662], [-4.261, 5.003, 20.62], [1.108, 6.953, 20.531]]}}, {"contact_face": "(100)", "contact_strains_percent": [6.5, 0.4], "area_angstrom2": 68.1, "formula": "Al54Se41Zn34", "electron_barrier_eV": 0.78, "hole_barrier_eV": 1.52, "interface_energy_J_per_m2": 0.43, "rough_electron_barriers_at_the_semiconductors_upper_and_lower_faces_from_the_field_in_its_middle_eV": [0.43, 1.12], "k_mesh": [6, 2, 1], "largest_force_eV_per_angstrom": 0.108, "relaxation_settled": true, "thickest_mixed_layer_angstrom": 2.4, "contact_atoms": 54, "contact_atoms_over_3.6_angstrom_from_the_semiconductors": 34, "structure_from_the_learned_potential": {"lattice_angstrom": [[0.0, 5.667, 0.0], [-12.022, 0.0, 0.0], [3.362, -2.619, 39.892]], "species": ["Al", "Al", "Al", "Al", "Al", "Al", "Al", "Al", "Al", "Al", "Al", "Al", "Se", "Al", "Al", "Se", "Se", "Se", "Se", "Se", "Zn", "Se", "Zn", "Zn", "Zn", "Zn", "Zn", "Se", "Se", "Se", "Se", "Se", "Se", "Zn", "Zn", "Zn", "Se", "Se", "Se", "Zn", "Zn", "Zn", "Se", "Se", "Se", "Zn", "Zn", "Zn", "Se", "Se", "Se", "Zn", "Zn", "Zn", "Se", "Se", "Se", "Zn", "Zn", "Zn", "Se", "Se", "Se", "Zn", "Zn", "Zn", "Se", "Se", "Se", "Zn", "Zn", "Zn", "Se", "Se", "Se", "Zn", "Zn", "Zn", "Zn", "Zn", "Zn", "Se", "Se", "Se", "Se", "Se", "Se", "Al", "Al", "Al", "Se", "Al", "Al", "Al", "Al", "Zn", "Al", "Al", "Al", "Al", "Al", "Al", "Al", "Al", "Al", "Al", "Al", "Al", "Al", "Al", "Al", "Al", "Al", "Al", "Al", "Al", "Al", "Al", "Al", "Al", "Al", "Al", "Al", "Al", "Al", "Al", "Al", "Al", "Al"], "cartesian_positions_angstrom": [[-1.992, 0.604, -16.324], [-5.133, 0.478, -16.058], [-2.005, 3.397, -16.078], [-8.028, 3.369, -16.077], [-8.022, 0.406, -16.079], [-10.915, 3.345, -16.01], [-10.892, 0.475, -16.039], [-5.089, 3.346, -16.03], [-9.428, 1.838, -14.287], [-6.59, 1.845, -14.303], [-0.398, 4.7, -14.192], [-3.632, 4.712, -14.192], [-2.007, 0.895, -13.88], [-9.886, 2.845, -11.976], [-6.149, 2.844, -11.985], [-11.96, 4.051, -11.921], [-8.018, 4.402, -11.968], [-4.08, 4.062, -11.923], [-2.004, 1.476, -10.195], [-10.03, 1.431, -9.992], [-0.122, 5.688, -10.019], [-6.002, 1.438, -9.994], [-3.887, 5.692, -10.016], [-8.012, 5.706, -9.919], [-2.004, 2.721, -8.107], [-10.048, 2.872, -7.972], [-5.981, 2.874, -7.971], [-0.026, 4.246, -8.028], [-3.982, 4.247, -8.029], [-8.016, 4.244, -7.987], [-2.004, 1.417, -6.011], [-10.018, 1.417, -6.011], [-6.011, 1.417, -6.011], [0.0, 0.0, -6.011], [-8.014, 0.0, -6.011], [-4.007, 0.0, -6.011], [0.0, 4.25, -4.007], [-8.014, 4.25, -4.007], [-4.007, 4.25, -4.007], [-10.018, 2.834, -4.007], [-6.011, 2.834, -4.007], [-2.004, 2.834, -4.007], [-10.018, 1.417, -2.004], [-6.011, 1.417, -2.004], [-2.004, 1.417, -2.004], [-8.014, 0.0, -2.004], [-4.007, 0.0, -2.004], [0.0, 0.0, -2.004], [-8.014, 4.25, 0.0], [-4.007, 4.25, 0.0], [0.0, 4.25, 0.0], [-6.011, 2.834, 0.0], [-2.004, 2.834, 0.0], [-10.018, 2.834, 0.0], [-6.011, 1.417, 2.004], [-2.004, 1.417, 2.004], [-10.018, 1.417, 2.004], [-4.007, 0.0, 2.004], [0.0, 0.0, 2.004], [-8.014, 0.0, 2.004], [-4.007, 4.25, 4.007], [0.0, 4.25, 4.007], [-8.014, 4.25, 4.007], [-2.004, 2.834, 4.007], [-10.018, 2.834, 4.007], [-6.011, 2.834, 4.007], [-2.004, 1.417, 6.011], [-10.018, 1.417, 6.011], [-6.011, 1.417, 6.011], [0.0, 0.0, 6.011], [-8.014, 0.0, 6.011], [-4.007, 0.0, 6.011], [-0.004, 4.23, 7.988], [-7.976, 4.242, 8.031], [-4.037, 4.242, 8.035], [-9.978, 2.877, 7.957], [-2.044, 2.862, 7.976], [-6.004, 2.723, 8.076], [-0.004, 5.738, 9.875], [-7.837, 5.692, 9.985], [-4.165, 5.674, 10.004], [-9.968, 1.379, 9.967], [-2.055, 1.382, 10.018], [-5.999, 1.53, 10.192], [-0.01, 4.138, 11.761], [-8.102, 4.254, 12.053], [-3.956, 4.2, 12.072], [-10.018, 2.661, 12.032], [-2.002, 2.608, 12.137], [-6.094, 3.542, 13.635], [-6.122, 0.992, 13.832], [-0.102, 4.957, 14.203], [-0.228, 1.967, 14.272], [-2.944, 5.008, 14.268], [-9.251, 4.917, 14.29], [-2.868, 2.007, 14.464], [-9.482, 1.988, 14.431], [-7.612, 0.735, 15.925], [-4.656, 0.754, 15.908], [-4.606, 3.621, 15.973], [-7.692, 3.568, 16.03], [-1.556, 3.565, 16.178], [-10.779, 3.55, 16.192], [-1.524, 0.716, 16.337], [-10.787, 0.686, 16.32], [-9.137, 4.964, 18.029], [-6.14, 5.004, 17.894], [-3.202, 4.964, 17.997], [-0.132, 4.937, 18.246], [-9.15, 2.137, 18.043], [-6.134, 2.165, 17.894], [-3.194, 2.15, 17.98], [-0.11, 2.163, 18.237], [-7.608, 3.564, 19.913], [-4.692, 3.546, 19.925], [-1.76, 3.56, 19.988], [-10.57, 3.583, 20.101], [-7.601, 0.732, 19.877], [-4.682, 0.724, 19.882], [-1.739, 0.728, 19.974], [-10.612, 0.718, 20.087], [-6.177, 2.124, 21.86], [-3.176, 2.124, 21.891], [-0.213, 2.151, 21.886], [-9.055, 2.142, 21.912], [-6.097, 4.97, 21.862], [-3.249, 4.971, 21.888], [-0.29, 5.018, 21.933], [-8.971, 5.028, 21.954]]}, "structure_relaxed_in_r2scan": {"lattice_angstrom": [[0.0, 5.667, 0.0], [-12.022, 0.0, 0.0], [3.358, -2.579, 39.787]], "species": ["Al", "Al", "Al", "Al", "Al", "Al", "Al", "Al", "Al", "Al", "Al", "Al", "Se", "Al", "Al", "Se", "Se", "Se", "Se", "Se", "Zn", "Se", "Zn", "Zn", "Zn", "Zn", "Zn", "Se", "Se", "Se", "Se", "Se", "Se", "Zn", "Zn", "Zn", "Se", "Se", "Se", "Zn", "Zn", "Zn", "Se", "Se", "Se", "Zn", "Zn", "Zn", "Se", "Se", "Se", "Zn", "Zn", "Zn", "Se", "Se", "Se", "Zn", "Zn", "Zn", "Se", "Se", "Se", "Zn", "Zn", "Zn", "Se", "Se", "Se", "Zn", "Zn", "Zn", "Se", "Se", "Se", "Zn", "Zn", "Zn", "Zn", "Zn", "Zn", "Se", "Se", "Se", "Se", "Se", "Se", "Al", "Al", "Al", "Se", "Al", "Al", "Al", "Al", "Zn", "Al", "Al", "Al", "Al", "Al", "Al", "Al", "Al", "Al", "Al", "Al", "Al", "Al", "Al", "Al", "Al", "Al", "Al", "Al", "Al", "Al", "Al", "Al", "Al", "Al", "Al", "Al", "Al", "Al", "Al", "Al", "Al", "Al"], "cartesian_positions_angstrom": [[-2.05, 0.564, -16.297], [-5.115, 0.457, -16.058], [-2.048, 3.362, -16.05], [-8.022, 3.344, -16.084], [-8.02, 0.408, -16.108], [-10.92, 3.326, -16.019], [-10.854, 0.446, -16.076], [-5.082, 3.332, -16.004], [-9.46, 1.81, -14.284], [-6.585, 1.828, -14.309], [-0.392, 4.667, -14.196], [-3.599, 4.75, -14.178], [-1.931, 0.914, -13.875], [-9.894, 2.851, -11.979], [-6.154, 2.864, -11.994], [-11.965, 4.06, -11.918], [-8.027, 4.405, -11.961], [-4.078, 4.081, -11.925], [-2.008, 1.475, -10.178], [-10.032, 1.438, -9.983], [-0.116, 5.695, -10.033], [-6.002, 1.448, -9.996], [-3.9, 5.696, -10.028], [-8.014, 5.705, -9.924], [-2.005, 2.729, -8.117], [-10.054, 2.881, -7.984], [-5.978, 2.879, -7.987], [-0.03, 4.256, -8.02], [-3.981, 4.255, -8.019], [-8.015, 4.248, -7.976], [-2.004, 1.417, -6.011], [-10.018, 1.417, -6.011], [-6.011, 1.417, -6.011], [0.0, 0.0, -6.011], [-8.014, 0.0, -6.011], [-4.007, 0.0, -6.011], [0.0, 4.25, -4.007], [-8.014, 4.25, -4.007], [-4.007, 4.25, -4.007], [-10.018, 2.834, -4.007], [-6.011, 2.834, -4.007], [-2.004, 2.834, -4.007], [-10.018, 1.417, -2.004], [-6.011, 1.417, -2.004], [-2.004, 1.417, -2.004], [-8.014, 0.0, -2.004], [-4.007, 0.0, -2.004], [0.0, 0.0, -2.004], [-8.014, 4.25, 0.0], [-4.007, 4.25, 0.0], [0.0, 4.25, 0.0], [-6.011, 2.834, 0.0], [-2.004, 2.834, 0.0], [-10.018, 2.834, 0.0], [-6.011, 1.417, 2.004], [-2.004, 1.417, 2.004], [-10.018, 1.417, 2.004], [-4.007, 0.0, 2.004], [0.0, 0.0, 2.004], [-8.014, 0.0, 2.004], [-4.007, 4.25, 4.007], [0.0, 4.25, 4.007], [-8.014, 4.25, 4.007], [-2.004, 2.834, 4.007], [-10.018, 2.834, 4.007], [-6.011, 2.834, 4.007], [-2.004, 1.417, 6.011], [-10.018, 1.417, 6.011], [-6.011, 1.417, 6.011], [0.0, 0.0, 6.011], [-8.014, 0.0, 6.011], [-4.007, 0.0, 6.011], [-0.006, 4.235, 7.979], [-7.977, 4.248, 8.023], [-4.034, 4.253, 8.031], [-9.981, 2.878, 7.981], [-2.046, 2.858, 8.005], [-6.0, 2.729, 8.09], [-0.01, 5.72, 9.898], [-7.848, 5.714, 9.987], [-4.15, 5.684, 10.031], [-9.979, 1.391, 9.985], [-2.046, 1.398, 10.044], [-5.997, 1.534, 10.186], [-0.004, 4.087, 11.752], [-8.124, 4.298, 12.029], [-3.941, 4.228, 12.065], [-9.988, 2.688, 12.045], [-2.018, 2.63, 12.172], [-6.139, 4.058, 13.795], [-6.159, 0.897, 13.993], [-0.082, 4.938, 14.202], [-0.217, 1.935, 14.34], [-2.887, 4.978, 14.272], [-9.286, 4.89, 14.31], [-2.837, 2.01, 14.483], [-9.472, 1.987, 14.443], [-7.681, 0.685, 16.015], [-4.582, 0.687, 15.934], [-4.53, 3.526, 15.961], [-7.744, 3.511, 16.062], [-1.551, 3.553, 16.215], [-10.779, 3.526, 16.221], [-1.545, 0.695, 16.363], [-10.775, 0.685, 16.352], [-9.146, 4.937, 18.044], [-6.116, 4.972, 17.861], [-3.219, 4.945, 17.975], [-0.123, 4.914, 18.226], [-9.185, 2.118, 18.102], [-6.116, 2.149, 17.853], [-3.182, 2.146, 17.994], [-0.105, 2.144, 18.258], [-7.594, 3.552, 19.867], [-4.695, 3.545, 19.873], [-1.747, 3.552, 19.928], [-10.623, 3.572, 20.082], [-7.578, 0.701, 19.817], [-4.688, 0.7, 19.814], [-1.754, 0.707, 19.903], [-10.624, 0.709, 20.059], [-6.166, 2.109, 21.766], [-3.157, 2.128, 21.807], [-0.24, 2.14, 21.774], [-9.062, 2.169, 21.83], [-6.1, 4.978, 21.762], [-3.212, 4.976, 21.79], [-0.294, 5.046, 21.856], [-9.014, 5.034, 21.864]]}}], "notes_on_the_results": {"notes": ["in cells 1, 2 and 3 the two interfaces together are rich in the semiconductor's anions, as the search could choose among a face's endings and add atoms; a real contact with fewer to draw on could have another barrier", "the chemical potentials given are in the middle of the range that the two crystals allow; the search could add or remove atoms at those, as if from a reservoir, and the interface energy includes what that gained; had the two crystals been their only source, with pure elements left over, the same cells would give about 1.2 J/m², or less if those elements reacted in turn", "at electron barriers under 0.22 eV the Fermi level is inside r²SCAN's own conduction band, whose electrons may hold the barrier up", "in all of its cells the two crystals have mixed, so the interface isn't abrupt: the barrier there is that of the mixed layer found, and not of the contact's own crystal and face, and the interface energy includes the heat of that reaction, as far as this thin cell and short search let it go", "the calculated gap is 0.2 to 0.4 eV narrower than the measured one"]}, "run_times": ["structure search with the learned potential PET-MAD, 5 runs (88 to 132 atoms): 310 to 626 s each on 16 vCPUs (AMD EPYC).", "r²SCAN relaxation in our DFT code, 3 runs (89 to 129 atoms): 73 to 263 s each on 16 vCPUs (AMD EPYC, Intel Xeon).", "r²SCAN single point in our DFT code (89 atoms): 522 s on 16 vCPUs (Intel Xeon).", "r²SCAN single point in our DFT code, 2 runs (126 to 129 atoms): 152 to 163 s each on 16 vCPUs (AMD EPYC)."]}